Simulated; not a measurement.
{"formula": "CaAg2Ga3", "space_group": "C2/m", "property": "plasma frequency and Fermi velocity", "method": {"name": "r²SCAN", "program": "The DFT code and BoltzTraP2 26.3.1", "known_error": "In our tests on 28 metals, its plasma frequencies missed the measured ones by 13% in the median and were mostly too high, most of all in the magnets Fe and FeSn, at 1.7 and 2.6 times the measured."}, "notes": ["BoltzTraP2 interpolated the bands from 2119 irreducible k-points. The sums over the Fermi surface are at 300 K, without spin–orbit coupling. The plasma frequency is Drude's, unscreened. All electrons are taken to have one mean free path λ, which isn't calculated. Correlations that make electrons heavier are left out."], "values": {"plasma_frequency_eV": 4.58, "rms_fermi_velocity_1e5_m_per_s": 6.81, "resistivity_times_mean_free_path_1e-16_ohm_m2": 17.0, "lowest_plasma_frequency_eV": 3.84, "highest_plasma_frequency_eV": 5.49, "resistivity_times_mean_free_path_along_best_axis_1e-16_ohm_m2": 12.5, "resistivity_times_mean_free_path_along_worst_axis_1e-16_ohm_m2": 21.9}, "structure": {"cell": {"a": 16.785, "b": 4.338, "c": 6.8, "beta": 109.81}, "sites": [["Ca", "4i", 0.115, 0, 0.166], ["Ag", "4i", 0.2375, 0, 0.6682], ["Ag", "4i", 0.4807, 0, 0.1908], ["Ga", "4i", 0.0722, 0, 0.6505], ["Ga", "4i", 0.3073, 0, 0.0861], ["Ga", "4i", 0.3616, 0, 0.4991]], "relaxed_in": "r²SCAN", "starting_structure": "a calculated one from the Alexandria database"}, "ground_state": {"method": "r²SCAN", "program": "dft", "energy_above_hull_meV_per_atom": 115, "magnetic_order": "none"}, "notes_on_the_results": {"notes": ["The plasma frequency is 5.49 eV along b, 4.24 at 16° from the normal to the bc plane and 3.84 at 16° from c, with a root mean square of 4.58. On their own k-mesh, these sums have 0.34 states per eV and atom at the Fermi level.", "The resistivity times λ is 12.5 × 10⁻¹⁶ Ω m² along b, 19.6 at 30° from the normal to the ab plane and 21.9 at 12° from [10−1], with a harmonic mean of 17.0."]}, "run_times": {"this_property": ["r²SCAN single point with band energies, 8 runs (12 atoms, 200 k-points): from 10 s (bands at 112 k-points) to 41 s (bands at 1,060 k-points) on 16 vCPUs, summing to 2.8 min.", "BoltzTraP2, band interpolation and Boltzmann transport, 4 runs (12 atoms, 7 bands): from 6 s (112 irreducible k-points) to 29 s (2,119 irreducible k-points) on 4 vCPUs (AMD EPYC), summing to 50 s.", "Together these used 48 vCPU-minutes."]}}